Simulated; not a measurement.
{"formula": "MgTi2Ir2", "space_group": "P4/mbm", "property": "orbital make-up of the electronic states", "method": {"name": "r²SCAN, with Löwdin's projections of the states", "program": "our DFT code", "known_error": "In our tests on 61 crystals, our DFT code and VASP agreed within 0.05 eV on a centre and 1 point on a share nine times in ten, but another choice of orbitals often changes a share by 10 to 60% of itself, and typically moves a centre by 0.1 eV, or by 0.3 for an early metal's d and 0.7 for a metal's p."}, "notes": ["Our DFT code projects the states on free atoms' orbitals, made orthogonal by Löwdin's method, and our own script averages over energy, so counts and shares are approximate.", "A shell's centre is the mean energy of the middle 80% of its filled states, over all its element's atoms, and its marks are the means around their 10% and 90% points. Its count includes its share of the bonds, so a formally empty shell has one too.", "Energies are from the Fermi level, and states are counted down to −12 eV, or −17 for Ti 3d. A shell may have gaps between its marks, so its centre is a mean and needn't be a level. Weight in a distant band can pull a mark far out, and the centre too.", "Densities of states are of both spins, and are converged to about 5%, except beside narrow peaks and in dips. Those at the Fermi level are averaged over about 0.1 eV, so beside a steep edge they take in its tail.", "The rest of the states lies in shells that aren't named, such as most elements' outer s, or in no orbital, as between the atoms. Most metals' empty p shells aren't projected on, so their neighbours' counts and shares take in part of that weight.", "These states are calculated without spin–orbit coupling, which would split Ir 5d."], "values": {"filled_shells": {"Ti 3d": {"electrons_per_atom": 2.9, "centre_eV": -2.47, "lower_mark_eV": -4.8, "upper_mark_eV": -0.3}, "Ir 5d": {"electrons_per_atom": 8.1, "centre_eV": -3.27, "lower_mark_eV": -4.8, "upper_mark_eV": -1.7}}, "states_at_the_fermi_level_per_eV_per_atom": 0.61, "mean_states_per_eV_per_atom_in_ranges_from_the_fermi_level": {"−1.5 to 0 eV": 0.55, "−0.3 to 0 eV": 0.6, "0 to 0.3 eV": 0.61, "0 to 1.5 eV": 0.74}, "shares_at_the_fermi_level_percent": {"Ti 3d": 62, "Ir 5d": 17, "the rest": 21}, "states_at_the_fermi_level_per_eV_per_atom_of_its_element": {"Ti 3d": 0.94, "Ir 5d": 0.26}}, "structure": {"cell": {"a": 7.458, "c": 2.939}, "sites": [["Mg", "2a", 0, 0, 0], ["Ti", "4h", 0.1532, 0.6532, 0.5], ["Ir", "4g", 0.3579, 0.8579, 0]], "relaxed_in": "r²SCAN", "starting_structure": "a calculated one from the Alexandria database"}, "ground_state": {"method": "r²SCAN", "program": "our DFT code", "energy_above_hull_meV_per_atom": 32, "magnetic_order": "none"}, "notes_on_the_results": {"notes": ["Within 1.5 eV of the Fermi level the density of states, per eV and atom and averaged over about 0.1 eV, is highest (1.54) at the upper end of that range. Within 1.5 eV of the Fermi level it is lowest (0.40) at −0.80 eV."]}, "run_times": {"this_property": ["Our DFT code, r²SCAN single point with density of states (10 atoms, 300 k-points, 1,782-point k-mesh for the density of states): 17 s on 16 vCPUs (AMD EPYC)."]}}